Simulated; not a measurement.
{"step": "PtF6* + Si(CH3)3* → PtF5* + SiF(CH3)3*", "face": "Pt(111)", "about": "Part of a network of reactions for the thermal atomic layer deposition of Pt on itself. The slab was cut from the crystal at rev-vdW-DF2's lattice (a = 3.954 Å), and is 6.8 Å thick, with its lowest 50% of atoms held. In rev-vdW-DF2's tests of this slab with Cl, CO and an adatom, a finer k-mesh than the energies' moved an energy of adsorption by up to 0.02 eV (1.5%), a wider cell (where the site was the same) by 0.03 eV (1.7%), and more held layers by 0.04 eV (2.7%), where the percentages are of those energies' mean size.", "method": "Plane-wave PAW DFT in our DFT code. rev-vdW-DF2 made the structures and vibrations, from starts that learned potentials proposed, and r²SCAN+rVV10, optB88-vdW and RPBE are single points on those structures. optB88-vdW is close kin to rev-vdW-DF2, so their agreement shows little, and RPBE has no dispersion, so it binds large fragments too weakly. A star marks what is adsorbed. Each fragment is alone in its cell on a clean face, where a film that grows is crowded and rough. Energies are electronic, with no zero-point energy unless they say so. The slab is Pt100, with its lowest 50 atoms held, in a cell of 1.69 nm² by 27.5 Å, with a dipole correction. Its k-mesh is 2×2 shifted for structures and 2×2 shifted for energies, which are extrapolated from a Gaussian smearing of 0.2 eV. Each energy had a search for lower electronic states. rev-vdW-DF2's also tested for a magnet, and the other methods have spin only where it found one. Wavenumbers are with the slab held still, so by the reduced mass the stretch of a bond to one of its atoms is too low, by up to about half where that atom is much the lighter. Reactants and products are each at their lowest found, and apart, from runs that aren't among those timed here. For a metal complex that any cycle doses, a whole silane, H2, O2, O3 and N2O, that is only among the forms in which it lands from the gas. Atoms count as bonded within 1.22 times the sum of their covalent radii plus 0.1 Å, and hollows of different stacking aren't told apart.", "search": "The learned potential PET-MAD began 36 scans and 80 guesses with the bonds half made, and refined the lowest. Another learned potential climbed from 32 copies of the lowest tops. DFT tried 1 of the lowest paths, and a lower one may exist. Moves between sites and conformers are taken to be faster than the step. One calculator jumped between all these structures, which is the likely cause of any warning on its trajectory's energy.", "known_errors": ["Against 15 barriers of small molecules on Ru, Rh, Ir and NiAl, derived from measurements (three are those of functionals that match molecular beams, one of them RPBE), the mean absolute error was 0.41 eV (46% of the mean size) in rev-vdW-DF2, 0.50 (55%) in r²SCAN+rVV10, 0.35 (39%) in optB88-vdW and 0.16 (18%) in RPBE. On average rev-vdW-DF2 put the 7 from the gas 0.56 eV (77%) too low, the 5 splittings on the surface 0.29 eV (31%) too low and the 3 recombinations 0.28 eV (22%) too high. In rev-vdW-DF2, 29 differences between them of over 0.2 eV (0.87 on average) were 58% off, and 86% had the right sign. So rev-vdW-DF2 missed our pass mark (0.2 eV and 25%, with differences under 50% off and 85% right in sign). RPBE met it. Trends between faces are barely tested. No measured case had a halogen, a precursor or a large ligand, or was on Mo or a silicide.", "In all 26 whole reactions that were checked against tabulated enthalpies (of metal halides, carbonyls and RuO₄), all four methods put the way from the gaseous precursor to the film too far uphill, by a mean 1.6 to 1.9 eV a molecule (47% to 57% of the mean size). Their spread doesn't show this error, and how it's shared among the steps is unknown.", "A random 162 steps were searched again on PET-MAD alone, about three times as hard and from another seed. In rev-vdW-DF2 its top was over 0.1 eV lower (about 14% of a typical barrier) in 24, and that much higher in 11. Only 10 of the lower ones were converged saddles that lead to the products, and those were at most 0.5 eV lower.", "As a test of the program alone, VASP made r²SCAN+rVV10 single points on the same structures for 1099 steps of smaller fragments without spin. Its barriers differed from our DFT code's by a mean 0.004 eV (0.6% of their mean size), and by at most 0.03."], "outcome": "The top is a saddle that was converged on DFT's forces, with a negative curvature along its mode. DFT relaxations from its two sides gave the structures before and after it. Those could stop at 0.05 eV/Å, so either may be a shelf and no true minimum. It's the highest point of a path of several stages, not all of which DFT followed.", "top_above_the_reactants_eV": {"rev-vdW-DF2": 0.58, "r²SCAN+rVV10": 0.7, "optB88-vdW": 0.52, "RPBE": 0.76, "range": "0.24 eV, 38% of their mean size (0.18 eV without RPBE)"}, "reaction_energy_eV": {"rev-vdW-DF2": -1.3, "r²SCAN+rVV10": -1.23, "optB88-vdW": -1.32, "RPBE": -1.38, "range": "0.15 eV, 11% of their mean size (0.09 eV without RPBE)", "signs": "agree"}, "rates": {"about": "By transition-state theory, at kT/h over the highest in free energy of the top and the two sides, with no tunnelling, diffusion or count of equivalent paths. Where two fragments meet, a constant is per site, and is to be multiplied by both coverages. The adsorbate's atoms vibrate harmonically on a rigid slab, with imaginary modes and those under 50 cm⁻¹ raised to that, which understates the entropy of what is loosely bound.", "°C": [200, 300, 400], "forward": {"rev-vdW-DF2_zero_point_change_to_the_top_eV": -0.01, "rev-vdW-DF2_prefactor_over_the_top_at_300_°C_per_s": "2.0e+12", "log10_rate_constant_per_s": {"rev-vdW-DF2": [6.2, 7.2, 8.0], "r²SCAN+rVV10": [4.9, 6.2, 7.2], "optB88-vdW": [6.9, 7.8, 8.5], "RPBE": [4.3, 5.7, 6.7], "range": [2.6, 2.1, 1.8], "range_without_RPBE": [2.0, 1.6, 1.3]}}, "backward": {"rev-vdW-DF2_zero_point_change_to_the_top_eV": 0.03, "rev-vdW-DF2_prefactor_over_the_top_at_300_°C_per_s": "8.9e+10", "log10_rate_constant_per_s": {"rev-vdW-DF2": [-9.4, -5.9, -3.4], "r²SCAN+rVV10": [-9.9, -6.3, -3.8], "optB88-vdW": [-9.0, -5.5, -3.1], "RPBE": [-12.1, -8.1, -5.3], "range": [3.1, 2.6, 2.2], "range_without_RPBE": [0.9, 0.8, 0.7]}}}, "in_rev-vdW-DF2": {"apart": {"PtF6*": "F to 1 Pt (×3)", "Si(CH3)3*": "Si to 1 Pt", "PtF5*": "Pt to 1 Pt; F to 1 Pt (×2)", "SiF(CH3)3*": "no bond to the slab"}, "along_the_path": {"before": {"eV_against_the_top_on_the_structures_mesh": -0.89, "parting_Pt1–F3_Å": 2.02, "forming_F3–Si12_Å": 3.38, "bonded": "F to 1 Pt (×3); Si to 1 Pt"}, "top": {"eV_against_the_top_on_the_structures_mesh": 0.0, "parting_Pt1–F3_Å": 2.1, "forming_F3–Si12_Å": 2.15, "bonded": "F to 1 Pt (×2); Si to 1 Pt"}, "after": {"eV_against_the_top_on_the_structures_mesh": -1.51, "parting_Pt1–F3_Å": 2.09, "forming_F3–Si12_Å": 1.72, "bonded": "F to 1 Pt (×3)"}}, "at_the_top": {"bonds_to_the_slab_Å": {"F2–Pt(s)": [2.15], "F5–Pt(s)": [2.18], "Si12–Pt(s)": [3.0]}, "own_bonds_Å": {"Pt1–F2": 2.01, "Pt1–F3": 2.1, "Pt1–F4": 1.9, "Pt1–F5": 2.02, "Pt1–F6": 1.92, "Pt1–F7": 1.92, "F3–Si12": 2.15, "C8–Si12": 1.86, "Si12–C13": 1.9, "Si12–C17": 1.86}, "bader_charge_e": -0.7, "bader_charges_e": {"Pt1": 1.88, "F2": -0.56, "F3": -0.68, "F4": -0.49, "F5": -0.56, "F6": -0.54, "F7": -0.53, "C8": -0.75, "Si12": 2.6, "C13": -0.7, "C17": -0.75}, "work_function_eV": {"clean": 5.94, "with_it": 6.6}, "d_band_centre_of_the_bonded_atoms_when_clean_eV": -2.17, "largest_move_of_a_slab_atom_Å": 0.15, "wavenumbers_cm-1": "175i 30 32 35 62 68 80 90 92 121 125 132 149 156 176 193 201 213 219 227 233 245 268 281 300 321 337 352 453 469 579 597 599 616 620 664 684 701 770 791 843 856 1185 1235 1251 1351 1362 1364 1376 1393 1400 2862 2925 2925 2938 2999 3001 3008 3010 3071", "structure_Å": "Pt1 0.00 0.00 3.35; F2 1.28 0.96 2.13; F3 -1.71 0.69 2.34; F4 1.55 -0.69 4.20; F5 -0.05 -1.66 2.20; F6 -1.16 -0.87 4.60; F7 0.04 1.57 4.44; C8 -3.05 1.89 4.33; H9 -3.83 2.08 5.09; H10 -2.13 1.56 4.82; H11 -2.84 2.85 3.82; Si12 -3.73 0.67 3.10; C13 -5.54 1.23 2.97; H14 -6.19 0.63 2.31; H15 -5.88 1.06 4.01; H16 -5.66 2.30 2.75; C17 -3.72 -1.17 3.32; H18 -3.62 -1.39 4.40; H19 -2.87 -1.67 2.83; H20 -4.66 -1.60 2.94; Pt(s) 1.41 0.84 0.00; Pt(s) -0.01 -1.64 0.02; Pt(s) -4.18 0.82 0.14"}}, "notes": ["PtF6* is taken as it lands from the gas, with no full bond from its Pt to the slab. A form with one may be much lower, and may be the one in which it lands on another face.", "SiF(CH3)3* is taken as it lands from the gas, with no full bond from its Si to the slab. A form with one may be much lower, and may be the one in which it lands on another face.", "Whatever has over nine atoms other than H is in a wider cell than the rest. Each energy is taken against its own cell's clean slab."], "notes_on_the_results": {"doubts": ["The minimum just before the top, with the reactants side by side, lies 0.31 eV below them apart, so the barrier from there is that much higher."]}, "run_times": ["a search for a fragment's poses with the learned potential PET-MAD (107 atoms): 1,136 s on 16 vCPUs (Intel Xeon).", "a search for a step's saddles with the learned potential PET-MAD (120 atoms): 5,224 s on 16 vCPUs (Intel Xeon).", "rev-vdW-DF2 search for a saddle and its ends in our DFT code, with the learned potential PET-MAD choosing the steps (120 atoms): 8,054 s on 16 vCPUs (Intel Xeon).", "rev-vdW-DF2 relaxation of a slab in our DFT code (100 atoms): 124 s on 16 vCPUs (Intel Xeon).", "rev-vdW-DF2 single point on a slab in our DFT code, with a search for lower electronic states, 3 runs (100 to 120 atoms): 143 to 1,734 s each on 16 vCPUs (AMD EPYC, Intel Xeon).", "r²SCAN+rVV10 single point on a slab in our DFT code, with a search for lower electronic states, 2 runs (100 to 120 atoms): 306 to 463 s each on 16 vCPUs (AMD EPYC).", "optB88-vdW single point on a slab in our DFT code, with a search for lower electronic states, 2 runs (100 to 120 atoms): 60 to 185 s each on 16 vCPUs (AMD EPYC, Intel Xeon).", "RPBE single point on a slab in our DFT code, with a search for lower electronic states, 2 runs (100 to 120 atoms): 74 to 179 s each on 16 vCPUs (AMD EPYC, Intel Xeon).", "searches for saddles and their ends with a learned potential, and not DFT (120 atoms): 28 s on one shared H100.", "rev-vdW-DF2 force constants of an adsorbate by finite differences in our DFT code, 4 runs (120 atoms): 1,253 to 6,433 s each on 16 vCPUs (AMD EPYC, Intel Xeon)."]}